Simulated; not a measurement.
{"formula": "Rb2Li2SnO4", "space_group": "C2/m", "property": "band gap", "method": {"name": "HSE06, without phonons or spin–orbit coupling, but for the values that name the coupling", "program": "dft", "known_error": "In our tests on crystals other than halides to which it gave 4 to 6 eV, HSE06 missed 14 measured band gaps by 0.4 eV on average, nearly always too narrow, and 28 edges of absorption by as much, either way."}, "notes": ["The change that spin–orbit coupling makes to the gap is from HSE06 made self-consistent with it.", "Coordinates of k are in the reciprocal axes of the conventional cell."], "structure": {"cell": {"a": 12.105, "b": 3.321, "c": 6.436, "beta": 109.05}, "sites": [["Rb", "4i", 0.1408, 0, 0.5618], ["Li", "4i", 0.3194, 0, 0.0142], ["Sn", "2a", 0, 0, 0], ["O", "4i", 0.181, 0, 0.1248], ["O", "4i", 0.4833, 0, 0.204]], "relaxed_in": "r²SCAN", "starting_structure": "a calculated one from the Alexandria database"}, "values": {"band_gap_eV": 4.29, "gap_type": "indirect", "valence_top_at": "zone-boundary point k = (1, 0, −0.5)", "conduction_bottom_at": "Γ", "least_direct_gap_eV": 4.58, "least_direct_gap_at": "Γ", "band_gap_with_spin_orbit_eV": 4.3, "least_direct_gap_with_spin_orbit_eV": 4.58}, "ground_state": {"method": "r²SCAN", "program": "dft", "energy_above_hull_meV_per_atom": 18, "band_gap_eV": 3.34, "band_gap_with_spin_orbit_eV": 3.34, "magnetic_order": "none"}, "run_times": {"this_property": ["HSE06 single point with band energies, 2 runs (9 atoms): 7 s (48 k-points, bands at 4 k-points) and 7 s (36 k-points, bands at 1 k-point) on 16 vCPUs (Intel Xeon).", "HSE06+SOC single point with band energies (9 atoms, 36 k-points, bands at 1 k-point): 35 s on 16 vCPUs (Intel Xeon).", "Together these used 13 vCPU-minutes."]}}